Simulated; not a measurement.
{"formula": "Mg2P2Se6", "space_group": "R-3", "property": "point defect", "of": {"defect": "P vacancy"}, "method": {"name": "HSE06 supercell at one k-point, with the atoms held where r²SCAN+rVV10 left them after a search in PBEsol, and corrected for its size", "program": "VASP 6.6.1, with our DFT code for the band gap and the permittivities, and pydefect 0.10.1 for the correction", "known_error": "This sort of defect wasn't checked systematically, but donors' levels deeper than 0.1 eV were 0.3 eV from measured ones on average, and anion vacancies' 0.5 eV."}, "notes": ["Charges from +3 to −3 were calculated, in a supercell of 50 atoms whose images lie 10.0 Å apart. There, at one mean-value k-point, away from Γ, VASP relaxed 23 defect structures with PBEsol, and then, with r²SCAN+rVV10, the best at each charge that the defect held. A relaxation stops, often at its first step in the second functional, once it is predicted to gain under 4 meV more in the first or 8 meV in the second, and that gain is counted. One that runs out of steps may have up to 50 meV left. The size correction (after Kumagai and Oba) uses a static permittivity of 5.0 to 10.5 by axis.", "The remaining notes are on the crystal's structure and ground state.", "The gap in r²SCAN+rVV10 is typically 20 to 30% too narrow, by our tests."], "caution": "Some of these results are doubtful; see the notes after them.", "structure": {"cell": {"a": 6.394, "c": 20.234}, "sites": [["Mg", "6c", 0, 0, 0.1678], ["P", "6c", 0, 0, 0.4451], ["Se", "18f", 0.0016, 0.3384, 0.2514]], "relaxed_in": "r²SCAN+rVV10", "starting_structure": "a measured one from the Crystallography Open Database"}, "values": {"host_band_gap_eV": 3.01, "stable_charges": [1, 0, -1, -3], "transition_levels": [{"charges": "+1/0", "above_valence_band_eV": 1.82, "below_conduction_band_eV": 1.19}, {"charges": "0/-1", "above_valence_band_eV": 2.01, "below_conduction_band_eV": 1.0}, {"charges": "-1/-3", "above_valence_band_eV": 2.38, "below_conduction_band_eV": 0.63}]}, "ground_state": {"method": "r²SCAN+rVV10", "program": "our DFT code", "energy_above_hull_meV_per_atom": 0, "magnetic_order": "none"}, "notes_on_the_results": {"notes": ["VASP then ran HSE06 on five of the defect's structures and on the perfect cell, with the atoms held. Those are the states that were stable in r²SCAN or might become so, and the hybrid hasn't tested any other charge. The valence-band top is the perfect cell's highest level, moved by r²SCAN's step from its k-point to the true top, and the gap of 3.0 eV is HSE06's by our DFT code.", "As the Fermi level rises through the gap, the defect's charge goes from +1 to 0, then −1, then −3. (+1/0) lies 1.82 eV above the valence-band top and 1.19 eV below the conduction-band bottom. (0/−1) lies 2.01 eV above the valence-band top and 1.00 eV below the conduction-band bottom. (−1/−3) lies 2.38 eV above the valence-band top and 0.63 eV below the conduction-band bottom. It takes more than one electron at once (negative U), and there the charge −2 lies 0.44 eV higher.", "Counting from the valence-band top, the study from r²SCAN+rVV10's energies, in the same gap, has (+1/0) at 1.69 eV; (0/−1) at 1.94 eV; (−1/−3) at 2.29 eV.", "At a charge of +1, one Se atom nearby moves 2.0 Å, into the empty site, and then has 2 Se at 2.34 Å and 1 P at 2.39 Å. At a charge of 0, with one unpaired electron and 87% of the atoms' spin on three Se, one Se atom nearby moves 1.9 Å, into the empty site, and then has 1 P at 2.34 Å and 2 Se at 2.46 to 2.54 Å. At a charge of −1, its 3 nearest Se (at first 2.19 Å away) move by up to 0.9 Å outwards and 0.7 Å inwards, and its nearest P (at first 2.22 Å away) moves about 0.35 Å inwards. At a charge of −3, one P atom nearby moves 1.1 Å, to lie between two empty sites, and then has 6 Se at 2.45 to 2.48 Å.", "At a charge of +1 and 0 it has in effect become Se on P's site beside a vacancy of Se. No barrier to that change was calculated, so a plain vacancy may persist, with other levels. Only the nearest neighbours are listed, so longer bonds may be left out.", "The charge 0 is stable by only 0.09 eV, which is within this method's error, so it may not be stable at all. HSE06 often makes so wide a gap too narrow, by a few tenths of an eV or, in the widest, by over 2 eV, so levels may lie further from one edge or both than is given, and one just inside the true gap may be missed."]}, "run_times": {"this_property": ["Our DFT code, r²SCAN single point, 2 runs (10 atoms): 6 s (50 k-points) and 24 s (196 k-points) on 4 vCPUs (Intel Xeon).", "Our DFT code, r²SCAN single point with band energies, 4 runs (10 atoms): from 7 s (50 k-points, bands at 45 k-points) to 22 s (50 k-points, bands at 65 k-points) on 4 vCPUs, summing to 48 s.", "Our DFT code, HSE06 single point with band energies (10 atoms, 50 k-points, bands at 4 k-points): 74 s on 16 vCPUs (AMD EPYC).", "Our DFT code, r²SCAN DFPT Γ-point phonons, permittivity and Born charges with their ground state (10 atoms, 81 k-points, further k-points of its own for the field's response): 52 s on 16 vCPUs (AMD EPYC).", "pydefect, finite-size charge corrections, 30 runs: 2 to 4 s each on 4 vCPUs (AMD EPYC), summing to 79 s.", "Its runs, timed or not, include those on the perfect crystal, and the semilocal search for the defect's structures."]}}